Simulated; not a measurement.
{"formula": "CaMn5Br12", "space_group": "C2/m", "property": "magnetic ground state among collinear orders", "method": {"name": "r²SCAN+U+rVV10 (U = 1.7 eV on Mn)", "program": "dft", "known_error": "On oxides and halides with a U in our tests, it told rightly whether a magnet has a net moment or is an antiferromagnet in 158 of 184, missed measured ordered moments by 0.3 μB on average, and gave an order to 10 of 11 that really have none. Its competing phases and elements may have used any of our builds. Put on one zero, their energies agreed within 0.13 meV per atom in nine of ten, but about one magnetic run in fifty ended in another state."}, "notes": ["The moments are spins alone, and a site's is that within a sphere whose radius is about 0.4 of its atom's shortest bond.", "A label such as Mn1 counts that element's sites, in the structure's order.", "In our tests on five chlorides and bromides, the gap in r²SCAN with a U was up to 1.5 eV too narrow."], "caution": "Some of these results are doubtful; see the notes after them.", "values": {"magnetic_order": "ferrimagnetic", "kind_of_order_is_decided_in_this_method": false, "net_moment_μB_per_formula_unit": 5.0, "magnetisation_T": 0.12, "site_moments_μB": {"Mn1": 4.58, "Mn2": -4.56, "Mn3": 4.58, "Br1": 0.06, "Br2": -0.05, "Br3": 0.06, "Br4": -0.05}, "list_of_orders": [{"order": "the ground state's order (spins opposed in none of the Mn3–Mn3 pairs at 3.91 Å and all of the Mn1–Mn2 pairs at 6.67 Å)", "energy_meV_per_magnetic_atom": -0.7}, {"order": "spins opposed in none of the Mn3–Mn3 pairs at 3.91 Å and half of the Mn1–Mn2 pairs at 6.67 Å", "energy_meV_per_magnetic_atom": -0.3}, {"order": "parallel spins", "energy_meV_per_magnetic_atom": 0}, {"order": "spins opposed in all of the Mn3–Mn3 pairs at 3.91 Å and all of the Mn1–Mn2 pairs at 6.67 Å", "energy_meV_per_magnetic_atom": 1.1}]}, "structure": {"cell": {"a": 6.78, "b": 11.744, "c": 12.749, "beta": 79.8}, "sites": [["Ca", "2a", 0, 0, 0], ["Mn", "2d", 0, 0.5, 0.5], ["Mn", "4g", 0, 0.3333, 0], ["Mn", "4h", 0, 0.1666, 0.5], ["Br", "4i", 0.2058, 0, 0.3807], ["Br", "4i", 0.3938, 0, 0.8754], ["Br", "8j", 0.2066, 0.3336, 0.381], ["Br", "8j", 0.1346, 0.1762, 0.1246]], "relaxed_in": "r²SCAN+U+rVV10 (U = 1.7 eV on Mn)", "starting_structure": "a guess, made by putting other elements into another crystal's structure, and relaxing or resizing it with learned potentials"}, "ground_state": {"method": "r²SCAN+U+rVV10", "program": "dft", "energy_above_hull_meV_per_atom": 7}, "notes_on_the_results": {"notes": ["By their coarse meshes of k-points, the list's energies can be several meV off.", "The magnetic order is undecided, since the lowest states are too close to rank with confidence. One of them has opposed spins and no net moment, and the values are for another. Spins are parallel out to 3.91 Å, and opposed in all of the Mn1–Mn2 pairs at 6.67 Å and in all of the Mn2–Mn3 pairs at 6.67 Å.", "This is the lowest state found from 36 collinear starts. The list's distances and energies, per Mn, are from rougher runs with fewer k-points, on the structure relaxed from parallel spins. With the full k-points, and relaxed only where that promised a gain, this state lies 0.7 meV per Mn below parallel spins. Relaxing this order promised next to no gain, so its structure is the one to which the parallel start relaxed. In the rougher runs, an opposed order at +1.3 meV per Mn has a gap in r²SCAN+U+rVV10 that is 0.39 eV wider than parallel spins'. The list leaves out further states, from +0.6 up."]}}